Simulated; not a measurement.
{"formula": "CdGeAs2", "space_group": "I-42d", "property": "sound speeds, the Debye temperature, and rough estimates of the thermal conductivity", "method": {"name": "Christoffel's equation for sound, starting from the crystal as relaxed in OFR2", "program": "VASP 6.6.1", "run_in": "OFR2", "by_quantity": ["Debye temperature, longitudinal speed of sound, transverse speed of sound: OFR2, from the elastic constants"], "in_general": "The elastic constants, from strained cells in the ground state's own method, give the speeds and the Debye temperature. Cahill's model gives the conductivity of a glass, and Slack's formula a rough one for the crystal, with no scattering calculated and the anharmonicity guessed from Poisson's ratio. In our test on 51 measured crystals, with r²SCAN's elastic constants, Slack's was typically off by a factor of 2.6, either way. The ground state's own program gives the stresses. Our own scripts fit the elastic constants to them, and apply the published formulas."}, "values": {"longitudinal_sound_speed_of_a_polycrystal_in_km/s": 4.29, "shear_sound_speed_of_a_polycrystal_in_km/s": 2.31, "Debye_mean_of_the_sound_speeds_in_km/s": 2.56, "highest_sound_speed_in_any_direction_in_km/s": 4.57, "lowest_sound_speed_in_any_direction_in_km/s": 1.81, "acoustic_impedance_of_a_polycrystal_in_MRayl": 24.1, "Debye_temperature_from_the_elastic_constants_in_K": 261, "least_lattice_thermal_conductivity_at_300_K_by_Cahill's_model_in_W/(m_K)": 0.55, "lattice_thermal_conductivity_at_300_K_by_Slack's_formula_in_W/(m_K)": null}, "structure": {"cell": {"a": 5.937, "c": 11.251}, "sites": [["Cd", "4a", 0, 0, 0], ["Ge", "4b", 0, 0, 0.5], ["As", "8d", 0.2769, 0.25, 0.125]], "relaxed_in": "OFR2", "starting_structure": "a calculated one from the Materials Project"}, "notes_on_the_results": {"notes": ["Sound, from the elastic constants by VASP's OFR2: in a polycrystal 4.29 km/s lengthwise and 2.31 in shear, from a bulk modulus of 63.4 GPa, a shear modulus of 30.0 GPa and a density of 5.61 g/cm³. Its acoustic impedance is 24.1 MRayl.", "The three waves' speeds in km/s are 4.08, 2.70 and 2.64 along a; 3.83, 2.70 and 2.70 along c. Over all directions they range from 1.81 to 4.57.", "Debye temperature: 261 K, from a mean speed of 2.56 km/s, which is over the single crystal's directions and weights the slowest waves most.", "Cahill's model gives 0.55 W/(m K) at 300 K for the conductivity that its lattice would have as a glass, which is roughly the least that it could have.", "In OFR2 it is a metal, whose electrons carry and scatter heat, so Slack's estimate is left out."]}, "run_times": {"this_calculation": ["The learned potential PET-OMat, finite-difference Hessian to precondition DFT's relaxation, 4 runs (8 atoms): 11 to 12 s each on 4 vCPUs (AMD EPYC), summing to 46 s.", "VASP, OFR2 relaxation in a fixed cell for the elastic constants, 4 runs (8 atoms, 12×12×12 k-mesh): from 13 min (3 steps) to 55 min (4 steps) on 32 vCPUs (AMD EPYC), summing to 2.3 h.", "Together these used 74 vCPU-hours."]}}